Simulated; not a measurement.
{"formula": "Li4NpO5", "space_group": "I4/m", "property": "magnetic ground state among collinear orders", "method": {"name": "r²SCAN+U (U = 1 eV on Np)", "program": "dft", "known_error": "Our tests don't give its error for the magnetic order of a compound of Np or Pu, and it can choose the wrong order, or give one to a crystal that really has none."}, "notes": ["The moments are spins alone, and a site's is that within a sphere whose radius is about 0.4 of its atom's shortest bond.", "A label such as O2 counts that element's sites, in the structure's order.", "The values with spin–orbit coupling rest on a further run, with no atom moved and the spins started along c. All the others leave it out.", "The moments on neptunium are the spins alone, without the orbital moment, which opposes the spin and is usually as large or larger. The real moments on neptunium, and their order, may be quite different, or they may vanish.", "With spin–orbit coupling a gap in r²SCAN+U is usually too narrow, so it needn't be nearer the real one than the gap without."], "caution": "Some of these results are doubtful; see the notes after them.", "values": {"magnetic_order": "antiferromagnetic", "kind_of_order_is_decided_in_this_method": true, "net_moment_μB_per_formula_unit": 0.0, "site_moments_μB": {"Np": [1.0, -1.0], "O2": [0.05, -0.05]}, "with_spin_orbit": {"sizes_of_spin_moments_μB": {"Np": 0.92}}, "without_it_on_the_same_k_points": {"sizes_of_spin_moments_μB": {"Np": 1.0}}, "list_of_orders": [{"order": "the ground state's order (spins opposed in all of the Np–Np pairs at 4.42 Å, half at 5.20 Å and all at 6.66 Å)", "energy_meV_per_magnetic_atom": -4.0}, {"order": "spins opposed in all of the Np–Np pairs at 4.42 Å, half at 5.20 Å and half at 6.66 Å", "energy_meV_per_magnetic_atom": -3.8}, {"order": "spins opposed in all of the Np–Np pairs at 4.42 Å, half at 5.20 Å and none at 6.66 Å", "energy_meV_per_magnetic_atom": -3.6}, {"order": "parallel spins", "energy_meV_per_magnetic_atom": 0}]}, "structure": {"cell": {"a": 6.655, "c": 4.42}, "sites": [["Li", "8h", 0.1886, 0.4154, 0], ["Np", "2a", 0, 0, 0], ["O", "2b", 0, 0, 0.5], ["O", "8h", 0.0871, 0.7131, 0]], "relaxed_in": "r²SCAN+U (U = 1 eV on Np)", "starting_structure": "a calculated one from the Materials Project"}, "ground_state": {"method": "r²SCAN+U", "program": "dft", "energy_above_hull_meV_per_atom": 0}, "notes_on_the_results": {"notes": ["By their coarse meshes of k-points, the list's energies can be several meV off.", "Spins are opposed in all of the Np–Np pairs at 4.42 Å and in half at 5.20 Å. The spins form (111) layers 1.6 Å apart, two up and two down. The pairs that O bridges at over 140° are Np–O–Np at 4.42 Å (180°), all opposed.", "This is the lowest state found from seven collinear starts. The list's distances and energies, per Np, are from rougher runs with fewer k-points, on the structure relaxed from parallel spins. With the full k-points, and relaxed only where that promised a gain, this state lies 3.9 meV per Np below parallel spins. Relaxing this order promised next to no gain, so its structure is the one to which the parallel start relaxed. The list leaves out further states, from +0.1 up.", "The electrons with a U may settle in several states, and this is the lowest that a search found in this cell."]}}